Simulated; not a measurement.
{"formula": "Li2MnV(PO4)2F2", "space_group": "P-1", "property": "refractive index and optical absorption", "method": {"name": "r²SCAN+U by independent particles, moved to HSE06's gap, without excitons, local fields, phonons or spin–orbit coupling", "program": "dft", "known_error": "We have no test on magnets, and in our tests on 54 other crystals with direct gaps over 1.2 eV, it missed the refractive index measured below the gap by 3% on average."}, "notes": ["The onsets share the error of HSE06's gap. In our tests on 44 magnetic insulators of 3d metals, HSE06 missed the measured gap, mostly an edge of absorption, by 0.7 eV on average, and was usually too wide.", "The remaining notes are on the crystal's structure and ground state.", "In our tests on oxides, the gap in r²SCAN with a U missed measured ones by 0.5 eV on average, and was about as often too wide as too narrow.", "r²SCAN+U can choose the wrong magnetic order, or give one to a crystal that really has none."], "caution": "Some of these results are doubtful; see the notes after them.", "structure": {"cell": {"a": 5.18, "b": 5.229, "c": 7.31, "alpha": 109.87, "beta": 104.66, "gamma": 98.18}, "sites": [["Li", "2i", 0.4147, 0.0679, 0.6843], ["Mn", "1a", 0, 0, 0], ["V", "1h", 0.5, 0.5, 0.5], ["P", "2i", 0.0484, 0.3718, 0.7361], ["O", "2i", 0.1334, 0.6748, 0.8925], ["O", "2i", 0.1432, 0.1699, 0.838], ["O", "2i", 0.2077, 0.336, 0.5814], ["O", "2i", 0.2647, 0.7274, 0.3794], ["F", "2i", 0.3875, 0.1761, 0.2457]], "relaxed_in": "r²SCAN+U (U = 1.7 eV on Mn and 1 eV on V)", "starting_structure": "a calculated one from the Materials Project"}, "values": {"refractive_index_at_long_wavelengths": 1.76, "electronic_permittivity": 3.08, "refractive_index_at_589_nm": 1.87, "refractive_index_at_589_nm_by_polarisation": {"at 49° from a": 1.65, "at 39° from b": 1.77, "at 29° from c": 2.14}, "birefringence_at_long_wavelengths": 0.266, "birefringence_at_589_nm": 0.496, "abbe_number": null, "onset_of_direct_absorption_at_1_per_μm_eV": 2.55, "onset_above_band_gap_eV": 0.06, "onset_of_direct_absorption_at_10_per_μm_eV": 2.55, "direct_absorption_at_589_nm_per_μm": 0, "efficiency_of_an_ideal_solar_cell_0.5_μm_thick_by_direct_absorption_percent": 7.9}, "ground_state": {"method": "r²SCAN+U", "program": "dft", "energy_above_hull_meV_per_atom": 8, "magnetic_order": "antiferromagnetic"}, "notes_on_the_results": {"notes": ["Every transition is moved up by 1.61 eV, which makes the least direct gap 2.55 eV, as in HSE06. The band gap in HSE06 is 2.50 eV, and without phonons nothing is absorbed between the two.", "The transition across r²SCAN+U's least direct gap is weak: its Kane energy 2|p|²/m is 0.16 eV, as a mean over polarisations. No transition at that point up to 3.0 eV higher has a mean Kane energy of 1 eV. But absorption is strong just above that gap, so the transition across the least direct gap doesn't describe the edge.", "Some polarisation reaches 1 per μm at 2.55 eV, but from 3.51 to 4.35 eV none does, and only at 5.04 eV do they all. The first polarisation lies at 27° from c and the last at 38° from a, 88° apart. In between, the strongest absorption falls back to 0.00 per μm, at 3.15 eV.", "Up to 10 eV, the mean ε₂, smoothed by 0.1 eV, has 5 peaks, of which the lowest in energy and the most prominent are 2.1 at 2.6 eV, 1.4 at 5.1 eV, 1.5 at 6.7 eV and 1.8 at 8.0 eV.", "The mean index rises by 0.7754 from 656 to 486 nm, for an Abbe number of 1.1, which doesn't count, since the crystal absorbs at or near those wavelengths.", "Sunlight (AM1.5G) offers 6.3 mA/cm² above the band gap of 2.50 eV, of which a film 500 nm thick on a mirror, with no reflection at its front, absorbs 3.9 by direct transitions. With only the radiative loss of a perfect absorber with that gap, a film's efficiency would be 7.9%. That is as uncertain as the absorption near the edge.", "The shift exceeds the gap that it corrects, so the strength of the absorption near the edge is uncertain. Where that absorption is strong, the index is uncertain too, even at long wavelengths. In a magnet one shift for all transitions is crude, and those within an ion's own shell, which colour many such crystals, are missing.", "A weaker band lies below the main absorption, and the onset at 1 per μm may be either's."]}, "run_times": {"this_property": ["HSE06 single point with band energies (32 atoms, 24 k-points, bands at 7 k-points, spin-polarised): 64 s on 16 vCPUs (Intel Xeon).", "r²SCAN+U single point with independent-particle optics (32 atoms, 144 k-points, 208 bands, k·p interpolation between the k-points, spin-polarised): 3.8 min on 16 vCPUs (Intel Xeon).", "r²SCAN+U single point with independent-particle optics (32 atoms, 144 k-points, 1 k-point for the optics, 60 empty bands, spin-polarised): 2.0 min on 16 vCPUs (Intel Xeon).", "Together these used 1.8 vCPU-hours."]}}